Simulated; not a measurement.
{"formula": "LaMg2Ga6", "space_group": "P6/mmm", "property": "plasma frequency and Fermi velocity", "method": {"name": "r²SCAN", "program": "The DFT code and BoltzTraP2 26.3.1", "known_error": "In our tests on 28 metals, its plasma frequencies missed the measured ones by 13% in the median and were mostly too high, most of all in the magnets Fe and FeSn, at 1.7 and 2.6 times the measured."}, "notes": ["BoltzTraP2 interpolated the bands from 108 irreducible k-points. The sums over the Fermi surface are at 300 K, without spin–orbit coupling. The plasma frequency is Drude's, unscreened. All electrons are taken to have one mean free path λ, which isn't calculated. Correlations that make electrons heavier are left out."], "caution": "The crystal's structure or ground state is in some doubt; see the notes after the results.", "values": {"plasma_frequency_eV": 3.77, "rms_fermi_velocity_1e5_m_per_s": 5.7, "resistivity_times_mean_free_path_1e-16_ohm_m2": 20.6, "lowest_plasma_frequency_eV": 2.86, "highest_plasma_frequency_eV": 5.12, "resistivity_times_mean_free_path_along_best_axis_1e-16_ohm_m2": 11.4, "resistivity_times_mean_free_path_along_worst_axis_1e-16_ohm_m2": 34.3}, "structure": {"cell": {"a": 7.289, "c": 4.196}, "sites": [["La", "1a", 0, 0, 0], ["Mg", "2c", "1/3", "2/3", 0], ["Ga", "6k", 0.3371, 0, 0.5]], "relaxed_in": "r²SCAN", "starting_structure": "a calculated one from the Alexandria database"}, "ground_state": {"method": "r²SCAN", "program": "dft", "energy_above_hull_meV_per_atom": 107, "magnetic_order": "none"}, "notes_on_the_results": {"notes": ["The plasma frequency is 2.86 eV in the ab plane and 5.12 along c, with a root mean square of 3.77. On their own k-mesh, these sums have 0.36 states per eV and atom at the Fermi level.", "The resistivity times λ is 34.3 × 10⁻¹⁶ Ω m² in the ab plane and 11.4 along c, with a harmonic mean of 20.6.", "The remaining notes are on the crystal's structure and ground state.", "The crystal's relaxation moved far from the starting structure."]}, "run_times": {"this_property": ["r²SCAN single point with band energies (9 atoms, 360 k-points, bands at 48 k-points): 27 s on 4 vCPUs (Intel Xeon).", "r²SCAN single point with band energies, 2 runs (9 atoms, 360 k-points): 11 s (bands at 108 k-points) and 12 s (bands at 320 k-points) on 16 vCPUs (Intel Xeon).", "BoltzTraP2, band interpolation and Boltzmann transport, 2 runs (9 atoms, 7 bands): 7 s (48 irreducible k-points) and 10 s (108 irreducible k-points) on 4 vCPUs (Intel Xeon).", "Together these used 9.1 vCPU-minutes."]}}